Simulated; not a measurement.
{"formula": "Ca2Co2Ga", "space_group": "Immm", "property": "relaxed structure and formation energy", "method": {"name": "r²SCAN", "program": "dft", "known_error": "On magnetic metals in our tests, it missed measured formation enthalpies by 0.08 eV per atom and volumes by 2% on average. Its competing phases and elements may have used any of our builds. Put on one zero, their energies agreed within 0.13 meV per atom in nine of ten, but about one magnetic run in fifty ended in another state."}, "notes": ["A learned potential took the relaxation's first steps, and DFT finished it. No distortion of lower symmetry was looked for, except any that an order of spins or orbitals brings, so the crystal may be unstable against one.", "The hull is built from a list of measured and predicted phases of these elements, in the same method. Most of those were relaxed by a learned potential and then loosely by DFT, which in a few left the potential's cell as it was.", "In our tests the cohesive energies of 22 transition metals missed by 0.4 eV per atom on average, and a compound carries its elements' errors in proportion.", "The states at the Fermi level are averaged over about 0.1 eV.", "The formation energy is relative to fcc Ca, ferromagnetic fcc Co (lower in r²SCAN than its usual form) and α-Ga.", "Our list of phases has no other structure of this formula, so none was compared.", "r²SCAN puts the magnetic metals Cr, Fe and Co too low in energy beside many of their compounds, so one that has been made can seem unstable, most of all where that element is among its competing phases. In our tests, the formation energies of CoSb, Co₂P, Zr₂Co, HfCo₂, FeGe, FeSi and Cr₃Si lay about 0.1 to 0.2 eV per atom above measured ones, but those of Pt's alloys with Cr or Fe (CrPt₃, FePt, FePt₃ and Fe₃Pt) lay about as far below.", "r²SCAN can give a metal moments that are too large, or that the real one lacks, and can choose the wrong order."], "caution": "Some of these results are doubtful; see the notes after them.", "structure": {"cell": {"a": 4.163, "b": 5.063, "c": 9.265}, "sites": [["Ca", "4i", 0, 0, 0.3042], ["Co", "4g", 0, 0.2667, 0], ["Ga", "2b", 0, 0.5, 0.5]], "relaxed_in": "r²SCAN", "before_relaxation": {"source": "a calculated one from the Alexandria database", "space_group": "Immm", "cell": {"a": 4.15, "b": 5.094, "c": 9.152}, "sites": [["Ca", "4i", 0, 0, 0.3035], ["Co", "4g", 0, 0.2652, 0], ["Ga", "2b", 0, 0.5, 0.5]]}}, "values": {"formation_energy_eV_per_atom": -0.072, "energy_above_hull_meV_per_atom": 172, "cohesive_energy_eV_per_atom": 3.36, "band_gap_eV": 0.0, "states_at_fermi_level_per_eV_per_atom": 0.49, "unenhanced_sommerfeld_coefficient_mJ_per_K2_per_mol_of_atoms": 1.16, "density_g_per_cm3": 4.55, "volume_Å3_per_atom": 19.52, "magnetic_order": "antiferromagnetic", "kind_of_order_is_decided_in_this_method": true, "net_moment_μB_per_formula_unit": 0.0, "dimensions_of_bonding": 3, "is_polar": false, "nearest_neighbours_Å": {"Co–Co": 2.36, "Co–Ga": 2.48, "Ca–Co": 3.0}, "neighbours": {"Ca": "6 Co (4 at 3.00 and 2 at 3.13 Å), 4 Ga (2 at 3.11 and 2 at 3.50 Å) and 4 Ca at 3.43 Å", "Co": "2 Co at 2.36 and 2.70 Å, 2 Ga at 2.48 Å and 6 Ca (4 at 3.00 and 2 at 3.13 Å)", "Ga": "4 Co at 2.48 Å and 8 Ca (4 at 3.11 and 4 at 3.50 Å) [icosahedron]"}, "lowest_mixture_of_other_formulas": [{"formula": "Ca28Ga11", "space_group": "Imm2", "share_of_atoms": 0.433, "formation_energy_eV_per_atom": -0.362, "structure_is_from": "the Materials Project"}, {"formula": "Co", "share_of_atoms": 0.4}, {"formula": "Ca8Ga7", "space_group": "P2_13", "share_of_atoms": 0.167, "formation_energy_eV_per_atom": -0.519, "structure_is_by_analogy": true}], "energy_above_that_mixture_meV_per_atom": 172}, "notes_on_the_results": {"notes": ["Against the structure on which the magnetic orders were first compared, the lowest one's relaxation strains the crystal by up to 3.6% and shifts atoms by up to 0.07 Å."]}, "run_times": {"relaxation_and_ground_state": ["The learned potential PET-OMat, first guess at the structure, which DFT may not use (5 atoms): 9 s on 4 vCPUs (AMD EPYC).", "r²SCAN single point, 5 runs (5 atoms): from 10 s (96 k-points, spin-polarised) to 35 s (960 k-points, spin-polarised) on 4 vCPUs (Intel Xeon), summing to 1.7 min.", "r²SCAN single point, 13 runs (spin-polarised): from 9 s (10 atoms, 288 k-points, light settings) to 30 s (10 atoms, 512 k-points) on 16 vCPUs (Intel Xeon), summing to 3.3 min.", "r²SCAN relaxation, 6 runs (spin-polarised): from 13 s (10 atoms, 210 k-points, 5 steps) to 32 s (10 atoms, 192 k-points, 7 steps) on 16 vCPUs (Intel Xeon), summing to 1.9 min.", "r²SCAN single point with band energies (10 atoms, 512 k-points, bands at 294 k-points, spin-polarised): 59 s on 16 vCPUs (Intel Xeon).", "Together these used 1.8 vCPU-hours."]}}